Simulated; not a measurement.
{"material": "amorphous SiO₂/largely crystalline HfO₂ with an oxide layer of 75% Lu and 25% Sr", "family": "dipole layers between amorphous silica and largely crystalline hafnia", "design": {"dopant": "Lu", "codopant": "Sr", "share": 25}, "added_cations_1e14_per_cm2": {"Lu": 5.44, "Sr": 1.81}, "method": "Learned potentials made this structure. NEP89 quenched the two films, and PET-MAD relaxed them, and then, with every mass set to 25 u, melted the middle of the stack at 5000 K, held it at 3200 K for 4.5 ps, cooled it to 1400 K in 9 ps and then to 100 K, and relaxed it. r²SCAN at 500 eV (PAW, Γ point, dipole correction) then relaxed it for up to 12 steps, towards 0.12 eV/Å. Atoms tagged 0 stayed where the potentials put them, and those tagged 2 moved as one body. The undoped stacks' and crystalline oxides' values were calculated beforehand in the DFT code, with the same PAW files. A threshold shift is the vacuum step of a blank, which is the same stack with a layer of HfO₂, less this stack's.", "check_against_measurements": "This method missed its check: for six elements, differences between mean shifts were 0.32 V off, where 0.25 was allowed and predicting no change gives 0.44. That supports a large change's direction, and not its size. The other quantities are unchecked. No measured shift was compared for Lu. Measured with Sr alone, in other stacks: the most negative of five caps of unknown dose (Kirsch et al., Applied Physics Letters, 2008), whose shifts were 0.25 to 0.6 V in size (Sivasubramani et al., VLSI Symposium 2007).", "limits": "There is no silicon channel, gate metal or fixed charge, and the layer was put at the interface by hand. The potentials have no explicit long-range electrostatics. PET-MAD's energies favour large dipoles more than r²SCAN's do, so it probably exaggerates differences between layers. The slab's free faces can set its gap. The melt's height is fixed by an assumed volume for each oxide, which the added thickness mostly repeats.", "note": "This is one small glass. Its step scatters from glass to glass by 0.6 to 1.2 V, depending on the layer, so only the mean of many is a prediction. A state's shares are as the DFT code divides it among the atoms, and another division would give other shares.", "zero_of_the_shifts": "The blank only adds HfO₂ to HfO₂, which should shift nothing, yet its vacuum step lies 0.26 ± 0.05 V from that of the stack with no layer, for an unknown cause. So the zero of these shifts is unsure by about that much, and those from the blank were mostly more negative than the measured ones.", "threshold_shift_of_all_cells_V": {"mean": -0.418, "standard_error": 0.079, "cells": 126, "mean_from_the_stack_with_no_layer": -0.154}, "r2SCAN": {"vacuum_step_hafnia_less_silica_eV": -1.779, "slab_gap_eV": 3.366, "highest_filled_state_shares": {"Si": 0.01, "O": 0.82, "Hf": 0.0, "Lu": 0.17, "Sr": 0.0}, "lowest_empty_state_shares": {"Si": 0.0, "O": 0.4, "Hf": 0.6, "Lu": 0.0, "Sr": 0.0}, "threshold_shift_V": -0.054, "largest_force_left_eV_per_angstrom": 0.129, "dopants": {"Lu": {"effective_coordination_number": 4.86, "oxygen_bond_angstrom": 2.175, "share_of_its_oxygens_on_Si": 0.77, "share_of_its_oxygens_on_Hf": 0.35}, "Sr": {"effective_coordination_number": 5.0, "oxygen_bond_angstrom": 2.54, "share_of_its_oxygens_on_Si": 0.27, "share_of_its_oxygens_on_Hf": 0.73}}, "Si_O_Si_bridges": 39, "oxygens_on_one_Si": 18, "O_O_bonds": 0}, "structure_from_the_learned_potentials": {"cell_angstrom": [10.5, 10.5, 29.0], "elements": "Si O O O O Si O Si O O O O O O O O Si O O O O Si Si O Si Si Si Si O O O O O O O O O Si O O O Si Si O O O Si O Si Si Si Si O O Si O O O O O O O Si Si O O Si Si O Si O O Hf O O O Hf O O Hf O Hf Hf Hf O O O Hf Hf Hf O O O O O O O O O O O Hf O Hf Hf O O O Hf Hf O Hf O Hf O O O O O Hf Hf O O O O O Hf O O O O Hf Hf O Hf O O O O O O O Hf Hf O O O Lu O O O Sr Lu O Sr O Lu Lu O O O Lu Lu", "tags": "1111100110011010000000000111011101111111110010011001101101101011000000012121111111212112121212121221222211211111112122222122211122122111222212221111111111111111111", "positions_angstrom": [[0.1, 9.236, 10.748], [6.617, 5.015, 11.801], [8.499, 9.24, 14.378], [10.027, 9.653, 12.272], [1.824, 1.24, 15.447], [8.188, 0.898, 6.744], [1.486, 5.811, 5.095], [3.215, 0.899, 14.61], [0.936, 7.879, 10.988], [5.612, 6.841, 7.092], [10.018, 4.666, 8.354], [5.655, 3.155, 10.124], [9.209, 3.987, 13.688], [2.063, 1.444, 7.715], [9.235, 9.066, 9.901], [3.98, 1.221, 5.766], [5.26, 0.381, 6.337], [0.76, 6.857, 7.41], [5.217, 0.581, 7.938], [10.128, 4.132, 5.848], [8.543, 2.496, 7.071], [6.962, 6.324, 7.89], [1.515, 7.2, 6.004], [6.756, 0.891, 5.932], [4.861, 9.972, 9.046], [1.982, 4.869, 13.619], [9.224, 2.21, 10.407], [9.177, 8.478, 13.073], [9.312, 0.175, 5.77], [4.21, 0.048, 10.37], [8.251, 3.511, 10.123], [1.337, 3.376, 13.479], [3.102, 7.544, 6.218], [8.112, 7.761, 12.186], [6.722, 1.24, 15.124], [4.306, 2.083, 14.438], [6.375, 9.512, 9.671], [10.291, 2.947, 13.229], [1.16, 10.28, 10.035], [10.256, 1.708, 9.182], [6.602, 5.507, 9.232], [5.907, 2.447, 14.295], [1.259, 4.335, 5.808], [4.125, 8.691, 8.353], [1.567, 5.724, 9.676], [7.865, 5.227, 7.025], [2.407, 1.551, 6.085], [10.142, 7.328, 13.724], [0.883, 6.232, 11.072], [0.943, 5.465, 8.232], [9.067, 4.085, 7.103], [7.873, 9.144, 9.047], [6.52, 2.306, 12.82], [0.387, 9.993, 7.634], [0.296, 6.951, 15.154], [10.399, 0.007, 16.512], [1.448, 0.438, 5.389], [8.184, 1.057, 10.961], [6.108, 10.286, 12.556], [7.754, 7.709, 8.323], [10.194, 2.455, 11.693], [8.077, 10.421, 8.089], [6.748, 4.292, 10.327], [0.194, 1.376, 15.668], [0.643, 8.482, 5.452], [5.111, 9.277, 6.013], [0.287, 9.986, 6.011], [4.492, 8.036, 6.896], [2.027, 2.975, 5.351], [0.948, 0.635, 8.635], [1.867, 4.512, 7.312], [10.004, 1.544, 14.182], [8.642, 9.789, 22.366], [0.004, 7.847, 19.009], [4.761, 9.782, 23.853], [5.987, 0.084, 18.631], [2.176, 1.032, 19.803], [5.885, 2.665, 19.928], [9.604, 6.7, 16.226], [5.601, 0.528, 16.691], [1.062, 10.131, 18.818], [9.106, 6.508, 18.309], [0.807, 1.027, 23.463], [6.33, 4.831, 16.633], [7.526, 1.04, 22.083], [3.085, 2.863, 20.332], [2.744, 4.272, 18.243], [6.058, 1.035, 23.477], [1.635, 4.425, 19.857], [3.399, 6.273, 22.372], [1.09, 5.566, 14.854], [1.952, 9.775, 23.891], [8.558, 1.206, 18.287], [4.761, 6.276, 23.854], [2.461, 6.267, 20.234], [1.953, 6.272, 23.891], [7.231, 6.416, 14.564], [7.206, 6.288, 23.905], [1.956, 2.774, 23.89], [8.108, 6.167, 20.099], [4.811, 4.532, 21.889], [0.809, 8.025, 23.468], [4.807, 1.03, 21.891], [0.808, 4.525, 23.467], [4.341, 3.071, 18.619], [3.366, 1.26, 18.262], [4.764, 2.784, 23.846], [8.47, 8.543, 17.649], [9.612, 3.025, 18.364], [9.555, 9.877, 18.476], [10.346, 2.655, 16.579], [7.209, 1.072, 19.843], [1.375, 7.987, 15.747], [1.867, 8.136, 19.763], [10.054, 1.039, 21.88], [5.471, 4.915, 18.649], [10.058, 8.034, 21.884], [4.811, 8.025, 21.894], [10.011, 9.789, 23.838], [6.058, 4.535, 23.479], [8.644, 6.288, 22.372], [6.233, 3.925, 14.817], [7.529, 8.037, 22.086], [7.207, 2.786, 23.899], [7.204, 9.786, 23.896], [0.688, 2.486, 19.519], [7.003, 4.438, 19.9], [6.148, 9.117, 16.346], [2.28, 1.025, 22.075], [10.012, 6.283, 23.845], [10.497, 4.956, 18.744], [8.642, 2.789, 22.368], [3.397, 9.776, 22.374], [3.031, 9.746, 20.34], [7.614, 7.907, 15.785], [8.018, 4.296, 18.074], [10.056, 4.537, 21.883], [2.285, 8.024, 22.082], [7.529, 4.542, 22.088], [2.281, 4.524, 22.077], [5.521, 2.682, 17.069], [10.014, 2.785, 23.84], [6.06, 8.032, 23.481], [3.397, 2.777, 22.369], [3.456, 4.827, 14.176], [3.861, 10.455, 15.844], [2.962, 8.141, 18.114], [7.91, 0.586, 13.217], [9.933, 5.668, 11.266], [5.01, 6.07, 16.064], [8.451, 9.956, 20.206], [2.81, 6.004, 16.567], [5.279, 5.809, 13.628], [2.941, 0.028, 13.341], [5.568, 8.034, 18.599], [4.481, 7.503, 12.965], [4.289, 9.348, 12.272], [8.421, 5.67, 12.674], [7.227, 6.557, 17.369], [8.4, 2.877, 20.236], [1.872, 5.744, 12.27], [6.033, 1.302, 10.942], [2.034, 9.675, 16.803]]}, "structure_after_r2SCAN": {"cell_angstrom": [10.5, 10.5, 29.0], "elements": "Si O O O O Si O Si O O O O O O O O Si O O O O Si Si O Si Si Si Si O O O O O O O O O Si O O O Si Si O O O Si O Si Si Si Si O O Si O O O O O O O Si Si O O Si Si O Si O O Hf O O O Hf O O Hf O Hf Hf Hf O O O Hf Hf Hf O O O O O O O O O O O Hf O Hf Hf O O O Hf Hf O Hf O Hf O O O O O Hf Hf O O O O O Hf O O O O Hf Hf O Hf O O O O O O O Hf Hf O O O Lu O O O Sr Lu O Sr O Lu Lu O O O Lu Lu", "tags": "1111100110011010000000000111011101111111110010011001101101101011000000012121111111212112121212121221222211211111112122222122211122122111222212221111111111111111111", "positions_angstrom": [[0.153, 9.198, 10.646], [6.888, 5.13, 11.866], [8.964, 9.324, 14.367], [10.183, 9.713, 12.161], [2.573, 1.339, 15.375], [8.188, 0.898, 6.744], [1.486, 5.811, 5.095], [3.988, 1.029, 14.61], [0.945, 7.826, 10.885], [5.612, 6.841, 7.092], [10.018, 4.666, 8.354], [5.808, 3.23, 10.267], [9.696, 3.943, 13.935], [2.063, 1.444, 7.715], [9.246, 9.035, 9.885], [3.98, 1.221, 5.766], [5.26, 0.381, 6.337], [0.76, 6.857, 7.41], [5.217, 0.581, 7.938], [10.128, 4.132, 5.848], [8.543, 2.496, 7.071], [6.962, 6.324, 7.89], [1.515, 7.2, 6.004], [6.756, 0.891, 5.932], [4.861, 9.972, 9.046], [2.442, 4.957, 13.43], [9.315, 2.264, 10.404], [9.607, 8.484, 13.114], [9.312, 0.175, 5.77], [4.31, 0.046, 10.418], [8.412, 3.62, 10.197], [1.736, 3.511, 13.145], [3.102, 7.544, 6.218], [8.577, 7.575, 12.373], [7.372, 1.316, 15.107], [4.997, 2.293, 14.652], [6.379, 9.454, 9.661], [10.709, 2.963, 13.239], [1.21, 10.252, 9.982], [10.363, 1.781, 9.206], [6.657, 5.531, 9.266], [6.589, 2.548, 14.316], [1.259, 4.335, 5.808], [4.125, 8.691, 8.353], [1.654, 5.686, 9.638], [7.865, 5.227, 7.025], [2.407, 1.551, 6.085], [10.849, 7.627, 13.692], [1.138, 6.209, 11.086], [0.943, 5.465, 8.232], [9.067, 4.085, 7.103], [7.881, 9.14, 9.033], [6.972, 2.308, 12.778], [0.387, 9.993, 7.634], [0.965, 7.085, 15.063], [11.199, 0.087, 16.457], [1.448, 0.438, 5.389], [8.271, 1.074, 10.756], [6.627, 10.221, 12.486], [7.754, 7.709, 8.323], [10.156, 2.343, 11.829], [8.077, 10.421, 8.089], [6.904, 4.372, 10.404], [0.958, 1.462, 15.618], [0.643, 8.482, 5.452], [5.111, 9.277, 6.013], [0.287, 9.986, 6.011], [4.492, 8.036, 6.896], [2.027, 2.975, 5.351], [0.948, 0.635, 8.635], [1.867, 4.512, 7.312], [10.699, 1.555, 14.181], [9.684, 10.01, 22.292], [0.92, 8.078, 18.892], [5.803, 10.004, 23.779], [6.94, 0.311, 18.66], [3.238, 1.242, 19.652], [6.913, 2.903, 19.905], [10.321, 6.84, 16.177], [6.26, 0.76, 16.785], [2.016, 10.373, 18.746], [9.975, 6.722, 18.238], [1.849, 1.249, 23.389], [7.284, 5.046, 16.487], [8.569, 1.262, 22.009], [4.104, 3.063, 20.258], [3.708, 4.496, 18.22], [7.101, 1.256, 23.403], [2.593, 4.634, 19.802], [4.441, 6.494, 22.298], [1.632, 5.645, 14.711], [2.994, 9.996, 23.817], [9.541, 1.419, 18.266], [5.804, 6.498, 23.78], [3.411, 6.5, 20.192], [2.996, 6.494, 23.817], [7.866, 6.428, 14.861], [8.249, 6.51, 23.831], [2.999, 2.995, 23.816], [9.136, 6.39, 20.095], [5.854, 4.754, 21.815], [1.852, 8.247, 23.394], [5.85, 1.252, 21.817], [1.851, 4.747, 23.393], [5.389, 3.415, 18.6], [4.494, 1.471, 18.146], [5.806, 3.006, 23.772], [9.321, 8.758, 17.603], [10.587, 3.247, 18.313], [10.48, 10.056, 18.418], [11.213, 2.772, 16.519], [8.202, 1.295, 19.794], [2.118, 8.031, 15.665], [2.765, 8.35, 19.716], [11.096, 1.261, 21.806], [6.441, 5.171, 18.73], [11.101, 8.255, 21.81], [5.854, 8.246, 21.82], [11.054, 10.01, 23.764], [7.1, 4.756, 23.405], [9.687, 6.51, 22.298], [7.01, 4.049, 14.679], [8.572, 8.258, 22.012], [8.249, 3.008, 23.825], [8.246, 10.008, 23.822], [1.713, 2.701, 19.418], [8.015, 4.671, 19.86], [6.799, 9.291, 16.523], [3.323, 1.247, 22.001], [11.055, 6.505, 23.771], [11.487, 5.194, 18.657], [9.685, 3.011, 22.294], [4.44, 9.998, 22.3], [4.034, 9.941, 20.244], [8.25, 8.139, 15.912], [9.002, 4.56, 18.021], [11.098, 4.758, 21.809], [3.327, 8.245, 22.008], [8.571, 4.763, 22.014], [3.323, 4.746, 22.003], [6.545, 2.927, 17.066], [11.057, 3.006, 23.766], [7.102, 8.254, 23.407], [4.439, 2.998, 22.295], [3.92, 4.811, 13.984], [4.605, 10.522, 15.786], [3.782, 8.281, 18.044], [8.409, 0.628, 13.041], [10.348, 5.438, 11.558], [5.631, 5.866, 16.102], [9.437, 10.162, 20.172], [3.426, 6.041, 16.448], [5.728, 5.842, 13.766], [3.779, 0.29, 13.246], [6.345, 8.249, 18.771], [4.913, 7.646, 13.514], [4.841, 9.251, 12.317], [8.747, 5.503, 12.867], [7.975, 6.795, 17.473], [9.436, 3.11, 20.18], [2.36, 5.945, 12.143], [6.144, 1.331, 10.991], [2.812, 9.694, 16.684]]}, "run_times": ["melt and quench of 2 cells with the learned potential PET-MAD, 64 runs (163 atoms): 2,035 to 5,457 s each on 4 vCPUs (AMD EPYC, Intel Xeon).", "r²SCAN relaxation, 127 runs (163 atoms): 138 to 1,285 s each on 16 vCPUs (AMD EPYC, Intel Xeon).", "HSE06 single point, 4 runs (163 atoms): 678 to 1,212 s each on 16 vCPUs (Intel Xeon)."]}